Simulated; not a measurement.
{"formula": "ZrFe6Ge6", "space_group": "P6/mmm", "property": "Raman spectrum", "method": {"name": "harmonic modes at Γ, from force constants by displacements in r²SCAN", "program": "The DFT code, with our own scripts for the modes and their symmetries", "known_error": "In our tests on 8 metals, half of 23 measured Raman lines were met within 2.1%, but three were 13 to 15% off."}, "notes": ["Only a few kinds of bond are examined in naming a mode's motion, so it may also stretch others.", "The lines' areas aren't calculated.", "Scattering by magnons is left out.", "The k-points can move a metal's low modes far: in our tests a denser mesh raised one by half in one metal, and made a large imaginary one real in another.", "The remaining notes are on the crystal's structure and ground state.", "r²SCAN can give a metal moments that are too large, or that the real one lacks, and can choose the wrong order."], "caution": "Some of these results are doubtful; see the notes after them.", "structure": {"cell": {"a": 5.071, "c": 8.113}, "sites": [["Zr", "1a", 0, 0, 0], ["Fe", "6i", 0.5, 0, 0.2504], ["Ge", "2c", "1/3", "2/3", 0], ["Ge", "2d", "1/3", "2/3", 0.5], ["Ge", "2e", 0, 0, 0.339]], "relaxed_in": "r²SCAN", "starting_structure": "a calculated one from the Materials Project"}, "values": {"lines_allowed_by_symmetry": 8, "strongest_line_cm-1": null, "strongest_line_percent_of_area": null, "strongest_line_efficiency_1e-9_per_cm_per_sr": null, "total_efficiency_1e-9_per_cm_per_sr": null, "lines": [{"frequency_cm-1": 119, "symmetry": "E1g", "kinetic_energy_and_motion": "Fe 55%, Ge 45%"}, {"frequency_cm-1": 134, "symmetry": "E2g", "kinetic_energy_and_motion": "Ge 85%, Fe 15%; stretches Ge–Ge"}, {"frequency_cm-1": 167, "symmetry": "E2g", "kinetic_energy_and_motion": "Ge 98%; stretches Ge–Ge"}, {"frequency_cm-1": 174, "symmetry": "E1g", "kinetic_energy_and_motion": "Fe 56%, Ge 44%; stretches Fe–Ge"}, {"frequency_cm-1": 215, "symmetry": "A1g", "kinetic_energy_and_motion": "Ge 84%, Fe 16%; stretches Ge–Ge"}, {"frequency_cm-1": 238, "symmetry": "A1g", "kinetic_energy_and_motion": "Fe 84%, Ge 16%; stretches Fe–Ge"}, {"frequency_cm-1": 250, "symmetry": "E1g", "kinetic_energy_and_motion": "Fe 90%; stretches Fe–Ge"}, {"frequency_cm-1": 285, "symmetry": "E2g", "kinetic_energy_and_motion": "Fe 83%, Ge 17%; stretches Fe–Ge"}], "optical_modes_by_where_symmetry_allows_them": {"Raman": "2A1g + 3E1g + 3E2g", "infrared": "4A2u + 5E1u", "neither Raman nor infrared": "3B1g + B1u + B2g + B2u + E2u"}}, "ground_state": {"method": "r²SCAN", "program": "dft", "energy_above_hull_meV_per_atom": 0, "magnetic_order": "antiferromagnetic"}, "notes_on_the_results": {"notes": ["In r²SCAN the crystal has no gap, so any laser would be in resonance.", "A separate calculation of its harmonic spectrum, by frozen waves, found no imaginary mode at its own wavevectors."]}, "run_times": {"this_property": ["r²SCAN finite-difference Γ-point phonons with their ground state (13 atoms, 600 k-points, spin-polarised): 19 min on 16 vCPUs (AMD EPYC)."]}}